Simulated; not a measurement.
{"material": "amorphous Y₇₆Zr₁₇Si₇ oxide", "nominal_atomic_percent": {"O": 61.83, "Si": 2.67, "Y": 29.01, "Zr": 6.49}, "how_its_cells_were_made": "The learned potential PET-MAD-S 1.6 cooled 6 melts of about 99 atoms (starting temperature 3700 to 4200 K) at 82 to 270 K/ps, with its pressure corrected to DFT's, to 45% of their starting temperature, and then to 300 K in a few ps. VASP, in r²SCAN+rVV10 without spin, then relaxed each glass's atoms and volume at 0 K. Springs kept the hot anions from pairing. So fast a quench leaves more disorder than a real glass has, and the composition may really crystallise or unmix.", "cell": "Number 2 of 6. One cell's values scatter about the glass's.", "atoms_in_the_cell": {"O": 63, "Si": 2, "Y": 30, "Zr": 7}, "structure": {"method": "A learned potential's quench, last relaxed in r²SCAN+rVV10 by our DFT code.", "cubic_cell_side_angstrom": 11.309, "positions_angstrom": {"O": [[5.79, 0.41, 2.44], [10.2, 4.33, 9.96], [7.71, 0.88, 7.83], [9.19, 4.12, 4.43], [5.21, 8.54, 6.31], [7.37, 3.62, 9.67], [0.1, 9.6, 2.59], [9.59, 0.99, 1.17], [0.06, 8.76, 5.59], [4.41, 0.43, 8.97], [4.71, 10.35, 4.29], [7.31, 0.45, 10.55], [6.84, 5.51, 6.97], [6.53, 6.06, 1.47], [4.25, 8.49, 9.47], [1.59, 8.1, 11.0], [4.73, 2.7, 10.63], [2.76, 7.56, 4.03], [3.76, 1.65, 5.19], [10.07, 1.12, 9.84], [0.89, 1.33, 7.33], [1.89, 5.27, 10.14], [1.71, 10.85, 4.52], [4.43, 0.08, 0.32], [3.78, 7.78, 1.48], [0.8, 0.85, 2.41], [6.6, 2.57, 5.45], [8.75, 7.87, 0.25], [0.68, 3.62, 2.46], [8.07, 1.57, 3.42], [6.91, 11.17, 5.41], [3.88, 5.86, 6.82], [9.46, 7.11, 9.19], [2.48, 10.13, 2.11], [4.63, 5.61, 9.49], [6.43, 9.35, 0.82], [9.28, 3.76, 1.76], [6.3, 5.28, 4.17], [9.66, 3.12, 7.26], [3.05, 2.24, 1.41], [7.7, 9.19, 9.41], [0.22, 5.6, 4.57], [8.26, 8.32, 5.66], [4.59, 3.03, 7.54], [2.41, 10.27, 7.13], [10.12, 10.15, 7.92], [3.92, 5.08, 0.99], [6.83, 2.98, 0.97], [2.45, 2.48, 9.0], [1.78, 11.04, 10.25], [0.6, 6.14, 1.21], [9.97, 0.05, 4.82], [0.84, 7.62, 8.4], [7.96, 9.62, 3.05], [9.72, 5.86, 6.69], [7.05, 6.62, 9.79], [3.29, 4.61, 4.28], [1.19, 4.45, 7.08], [5.9, 8.05, 3.35], [1.02, 2.22, 11.04], [9.0, 7.04, 3.16], [0.33, 2.55, 4.84], [5.19, 2.8, 3.17]], "Si": [[8.2, 7.74, 10.04], [1.26, 10.72, 2.99]], "Y": [[8.62, 4.95, 8.41], [5.63, 10.18, 10.2], [2.16, 9.25, 9.08], [6.02, 2.05, 8.86], [9.81, 9.17, 4.11], [3.08, 4.49, 8.41], [4.61, 6.15, 2.86], [1.86, 4.08, 0.74], [0.17, 2.68, 8.84], [3.06, 1.19, 7.28], [10.3, 2.06, 3.08], [8.45, 1.46, 5.79], [5.97, 4.78, 11.03], [3.45, 6.84, 10.87], [0.13, 0.38, 0.24], [7.37, 3.63, 3.05], [5.13, 4.19, 5.71], [8.88, 2.79, 11.16], [0.25, 10.94, 6.28], [8.1, 6.1, 5.2], [7.76, 11.29, 1.68], [3.2, 9.29, 5.36], [1.64, 8.0, 1.94], [2.27, 2.63, 3.7], [2.12, 6.01, 5.45], [10.32, 7.96, 7.27], [10.51, 5.32, 2.68], [0.12, 6.51, 10.27], [5.47, 6.97, 7.95], [4.64, 9.76, 2.11]], "Zr": [[7.48, 7.79, 1.91], [5.55, 1.09, 4.41], [5.06, 1.98, 1.3], [6.52, 9.26, 4.98], [10.84, 4.12, 5.87], [3.02, 1.31, 10.56], [8.73, 11.11, 9.05]]}}, "density": {"method": "The volume that VASP's r²SCAN+rVV10 gave after the learned potential's quench.", "known_error": "It was 4% from the measured density (root mean square) in 45 oxide glasses and dense films.", "g_per_cm3": 5.02}, "thermal_conductivity": {"method": "Calculated by the harmonic theory of Allen and Feldman, in r²SCAN+rVV10 without spin, by our plane-wave PAW DFT code. That relaxed the cell's atoms again at its volume, to 0.003 eV/Å, and found its force constants by perturbation theory, at 500 eV and Γ. They were interpolated to 4×4×4 wavevectors, with the long-ranged forces of the Born charges. A mode's diffusivity sums its couplings to the others by the heat flux, and we gave that sum's delta function a Gaussian's standard deviation of 1 meV, which is four spacings of the lower half of the modes. The modes have Bose–Einstein statistics, and the structure is frozen at every temperature. Anharmonicity, the long free paths of sound waves, any electrons' heat and a film's interfaces are left out.", "known_error": "It usually reads low, and it failed its check on films. For about 55 bulk oxide glasses at room temperature, it gave a median 0.8 of the measured value, and 0.65 to 1.1 for eight in ten. About a quarter of those were measured as diffusivities, which we multiplied by our own heat capacities. For 19 oxide and nitride films the median was 0.8 too, but that range was 0.5 to 1.6, and it predicted the changes between one laboratory's films no better than assuming none. In–Zn and In–Ga–Zn oxides read 0.45 to 0.75, and no oxide of Hf or Zr could be checked. Other temperatures are nearly unchecked, and the cold values can be much lower still, as Si₃N₄'s was at 100 K.", "cautions": ["Some of these results are doubtful; see the notes after them."], "at_300_k_w_per_m_k": 0.896, "along_x_y_and_z_at_300_k_w_per_m_k": [0.916, 0.842, 0.931], "by_temperature_w_per_m_k": {"100 K": 0.473, "150 K": 0.65, "200 K": 0.767, "250 K": 0.844, "300 K": 0.896, "400 K": 0.958, "500 K": 0.99, "600 K": 1.01}, "notes_on_the_results": {"cautions": ["In this cell, the Bragg reflections are near or over our limit for a glass, so there may be some crystalline order."]}}, "dielectric_response": {"method": "Perturbation theory in r²SCAN+rVV10 by our DFT code, on a shifted 2×2×2 mesh, with the ions' part from the harmonic modes at Γ. One soft mode can dominate that part in a cell.", "known_error": "These weren't themselves checked against measurements. In 356 oxide cells both constants were a median 2% above those of a method in VASP, whose static constant erred by about 25% against measured oxides. That one was 1.6 to 1.8 times too high for five of nine films with much La or Zr, and only 0.4 to 0.6 of the four highest measured constants, those of Nb₂O₅, SrTa₂O₆, LaLuO₃ and a bismuth borate.", "electronic_dielectric_constant": 3.89, "static_dielectric_constant": 16.5, "mean_born_charges_e": {"O": -2.4, "Si": 3.23, "Y": 3.73, "Zr": 4.66}}, "notes_on_the_results": {"remarks": ["3 of the 6 melts showed Bragg peaks at first, and ended amorphous only when cooled again, faster."]}, "run_times": ["r²SCAN+rVV10 relaxation, perturbation theory with a field and Allen–Feldman sums in our DFT code (102 atoms): 622 s on 16 vCPUs (AMD EPYC)."]}